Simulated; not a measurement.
{"formula": "BaZnS2", "space_group": "Pnma", "property": "surface energy and band edges", "of": {"face": "(1 0 1)", "termination": "Zn, with Ba at 0.23 Å beneath it as cut"}, "method": {"name": "r²SCAN+rVV10 on a slab, with HSE06 for the band edges that are marked so", "program": "dft", "known_error": "In our tests on ten faces, ionisation energies were on average 0.4 eV off in HSE06 and 0.8 in r²SCAN, and up to 1.1 and 1.7 too low (MgO), and seven faces' affinities 0.3 and 0.4 eV off on average, and up to 0.9 and 1.2; the surface energy is untested."}, "notes": ["The band edges are the crystal's own, and leave out the face's states in the gap.", "The slab is bare and stoichiometric. A learned potential (PET-OMat) chose its cut and starting positions, from which r²SCAN+rVV10 relaxed it, with its middle held. A reconstruction may have been missed.", "The remaining notes are on the crystal's structure and ground state.", "The gap in r²SCAN+rVV10 is typically 20 to 30% too narrow, by our tests."], "structure": {"cell": {"a": 7.008, "b": 4.023, "c": 13.862}, "sites": [["Ba", "4c", 0.2316, 0.25, 0.1272], ["Zn", "4c", 0.2569, 0.25, 0.8617], ["S", "4c", 0.0125, 0.25, 0.7454], ["S", "4c", 0.2553, 0.25, 0.4494]], "relaxed_in": "r²SCAN+rVV10", "starting_structure": "a calculated one from the Open Quantum Materials Database", "slab": {"atoms": 48, "thickness_A": 18.8, "surface_cell": {"a": 4.02, "b": 15.53, "gamma": 90.0}}}, "values": {"surface_energy_J_per_m2": 0.62, "ionisation_energy_eV": 4.93, "electron_affinity_eV": 2.75, "ionisation_energy_hse06_eV": 5.27, "electron_affinity_hse06_eV": 2.48, "gap_at_face_eV": 1.92, "filled_surface_states_above_valence_top_eV": 0.25, "tensile_surface_stress_averaged_over_directions_N_per_m": -0.1, "outer_atoms_move_out_from_slab_middle_A": {"Zn": -0.48}}, "ground_state": {"method": "r²SCAN+rVV10", "program": "dft", "energy_above_hull_meV_per_atom": 27, "magnetic_order": "none"}, "notes_on_the_results": {"notes": ["The cut breaks 6.4 Ba–S (3.15 Å) and 3.2 Zn–S (2.33 Å) bonds per nm², besides 6.4 Ba–S (3.82 Å) contacts, for the two new faces together.", "Another cut of this face gives 0.62 J/m²."]}, "run_times": {"this_property": ["The learned potential PET-OMat, first guess at the structure, which DFT may not use (16 atoms): 13 s on 4 vCPUs (AMD EPYC).", "The learned potential PET-OMat, screening and relaxations of candidate slabs, 3 runs (at most 128 atoms): from 30 s (1 face) to 6.4 min (13 faces) on 16 vCPUs, summing to 8.0 min.", "r²SCAN+rVV10 relaxation in a fixed cell, 7 runs (cell with vacuum): from 8 s (16 atoms, 12 k-points, 5 steps) to 77 s (32 atoms, 8 k-points, 11 steps) on 16 vCPUs, summing to 4.0 min.", "r²SCAN+rVV10 single point, 6 runs (cell with vacuum): from 14 s to 42 s (both of those: 48 atoms, 10 k-points) on 16 vCPUs, summing to 2.4 min.", "r²SCAN+rVV10 single point, 7 runs: from 11 s (16 atoms, 6 k-points, cell with vacuum) to 38 s (32 atoms, 3 k-points, cell with vacuum) on 4 vCPUs (Intel Xeon), summing to 2.7 min.", "r²SCAN+rVV10 single point with band energies, 3 runs (cell with vacuum): from 41 s (32 atoms, 15 k-points, bands at 26 k-points) to 91 s (48 atoms, 10 k-points, bands at 21 k-points) on 16 vCPUs (Intel Xeon), summing to 3.2 min.", "r²SCAN+rVV10 single point with band energies, 2 runs (16 atoms, 30 k-points, bands at 1 k-point): 22 to 23 s each on 4 vCPUs (Intel Xeon).", "HSE06 single point with band energies (16 atoms, 30 k-points, bands at 1 k-point): 26 s on 16 vCPUs (Intel Xeon).", "HSE06 single point, 3 runs (cell with vacuum): from 10 s (16 atoms, 6 k-points) to 49 s (32 atoms, 3 k-points) on 16 vCPUs, summing to 74 s.", "Together these used 5.4 vCPU-hours.", "These runs were for 4 cuts of its faces together."]}}